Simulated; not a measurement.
{"material": "amorphous La₀.₈Hf₀.₂O₁.₃₇N₀.₁₅ on 4H-SiC", "family": "amorphous insulators on GaN and silicon carbide", "design": {"channel": "4H-SiC", "host": "La", "guest": "Hf", "share": 0.2, "nitrogen": 0.1}, "what": "one cell of amorphous La₀.₈Hf₀.₂O₁.₃₇N₀.₁₅", "formula": "Hf7La29N5O50", "method": "Quenched from the melt with the learned potential PET-MAD, which also gave the vibrations, and relaxed with its cell in r²SCAN (our DFT code). The gap with vibrations is from one snapshot, so its difference from the gap at rest is noisy. A gap is at Γ. It passes over one filled level for every 20 anions, and up to as many empty ones that are spread over fewer than ten atoms. The optical permittivity is from r²SCAN in VASP.", "check_against_measurements": {"summary": "Barriers for holes were compared with 18 photoemission values from three groups, mostly of simple oxides on GaN. A change of insulator within one group's values was 0.63 eV off, against 1.03 eV for predicting no change, but among the metal oxides alone it was hardly better than predicting no change. Barriers for electrons failed the same check (1.6 eV off, no better than no change), and oxynitrides, the interface's own dipole and the other properties are unchecked.", "properties": {"barrier for holes": {"bar": "missed, with an error in a change of 0.63 eV, where 0.5 was allowed and predicting no change gives 1.03", "least_change_taken_as_resolved": "0.65 eV"}}, "failed": {"barrier for electrons": "an error in a change of 1.63 eV, against a bar of 0.50 and 1.60 for predicting no change"}}, "known_limit": "Against 12 measured cases on GaN and SiC, ten of this method's conduction edges were within about 0.8 eV, as often high as low. MgO's was about 3 eV too low, and that of an oxide of Al and Ti 1.5 eV too high. So a change in the barrier for electrons between insulators was no better than predicting none.", "caveats": ["By our own rule, a cell is partly crystallised if its cations' strongest Bragg peak is over half a perfect crystal's. Glassy ones have 0.15 to 0.4 of it, and some lie between.", "The hybrid's gaps of these glasses can miss those of real films by about 2 eV either way. Silica's is 9.9 eV against a measured 8.9 (Afanas'ev and Stesmans, 2000), and MgO's barriers on GaN are 2.3 eV for holes and 0.1 for electrons, against a measured 1.2 and 2.8 (Supardan and colleagues, 2019)."], "quench_ps": 13.8, "partly_crystallised": false, "density_g_cm3": 6.697, "optical_permittivity_zz": 4.539, "gap_ev": {"r2scan": 3.237, "hse06": 4.02, "dielectric_dependent_pbe0": 4.526, "dielectric_dependent_pbe0_with_vibrations": 4.335}, "cations": {"Hf": {"anions_around": 5.429, "median_bond_angstrom": 2.086}, "La": {"anions_around": 6.517, "median_bond_angstrom": 2.489}}, "largest_force_left_ev_angstrom": 0.037, "structure_from_learned_potential": {"lattice_angstrom": [[11.517, 0.0, 0.0], [0.0, 11.517, 0.0], [0.0, 0.0, 11.517]], "sites_fractional": [["O", 0.1209, 0.2204, 0.7779], ["Hf", 0.1427, 0.3943, 0.8327], ["O", 0.1196, 0.7713, 0.8397], ["O", 0.247, 0.4652, 0.1164], ["La", 0.4195, 0.9779, 0.6], ["La", 0.6779, 0.1154, 0.5213], ["O", 0.327, 0.7901, 0.6649], ["O", 0.4817, 0.1367, 0.3908], ["La", 0.733, 0.7316, 0.0945], ["La", 0.4256, 0.3883, 0.0164], ["La", 0.4183, 0.2953, 0.7008], ["La", 0.0652, 0.9541, 0.1981], ["N", 0.6804, 0.3315, 0.403], ["O", 0.8274, 0.0631, 0.3719], ["La", 0.3367, 0.5276, 0.2975], ["La", 0.8969, 0.4737, 0.0042], ["O", 0.4991, 0.2076, 0.9882], ["Hf", 0.1594, 0.3149, 0.16], ["N", 0.2772, 0.0098, 0.7637], ["O", 0.5212, 0.4181, 0.828], ["O", 0.2539, 0.4621, 0.7131], ["O", 0.9659, 0.4496, 0.4429], ["Hf", 0.1657, 0.8666, 0.709], ["O", 0.4283, 0.8338, 0.4346], ["O", 0.0484, 0.0629, 0.9993], ["La", 0.9229, 0.8862, 0.5391], ["Hf", 0.7462, 0.0014, 0.2333], ["O", 0.2355, 0.7013, 0.245], ["O", 0.0876, 0.7618, 0.5897], ["La", 0.2458, 0.1373, 0.3774], ["O", 0.2946, 0.3149, 0.8901], ["La", 0.6837, 0.4459, 0.2207], ["La", 0.6101, 0.7488, 0.4079], ["O", 0.0634, 0.8296, 0.0602], ["La", 0.9155, 0.2616, 0.3799], ["O", 0.3098, 0.1826, 0.5722], ["N", 0.4392, 0.4099, 0.5251], ["La", 0.8924, 0.1822, 0.0523], ["O", 0.5292, 0.6696, 0.8134], ["O", 0.6829, 0.1267, 0.1411], ["O", 0.702, 0.9072, 0.542], ["O", 0.0563, 0.1828, 0.2344], ["La", 0.1526, 0.4074, 0.5302], ["La", 0.9094, 0.2186, 0.7482], ["O", 0.8658, 0.6687, 0.5294], ["O", 0.5449, 0.9199, 0.7637], ["N", 0.0309, 0.9938, 0.6937], ["O", 0.7754, 0.5546, 0.7551], ["O", 0.0822, 0.2017, 0.5063], ["La", 0.948, 0.6299, 0.3416], ["O", 0.0702, 0.3209, 0.0056], ["La", 0.4026, 0.5942, 0.6292], ["La", 0.2218, 0.7891, 0.4332], ["O", 0.813, 0.0743, 0.8744], ["O", 0.2081, 0.3514, 0.3309], ["O", 0.7457, 0.592, 0.3402], ["O", 0.0145, 0.8291, 0.3594], ["O", 0.5606, 0.1457, 0.685], ["O", 0.2514, 0.5864, 0.4768], ["Hf", 0.1576, 0.1092, 0.6437], ["La", 0.6121, 0.072, 0.8805], ["O", 0.273, 0.9775, 0.2488], ["O", 0.8353, 0.311, 0.9096], ["La", 0.7494, 0.4953, 0.5396], ["La", 0.9383, 0.9054, 0.9008], ["Hf", 0.6349, 0.5404, 0.8561], ["La", 0.1577, 0.6646, 0.0408], ["N", 0.68, 0.5385, 0.0236], ["La", 0.4041, 0.8155, 0.1909], ["O", 0.6, 0.6344, 0.574], ["O", 0.2152, 0.9785, 0.5208], ["O", 0.8227, 0.2302, 0.5762], ["La", 0.9838, 0.6295, 0.7128], ["O", 0.4598, 0.9607, 0.0245], ["O", 0.0199, 0.4108, 0.7022], ["La", 0.6885, 0.7813, 0.7164], ["O", 0.8842, 0.8009, 0.7295], ["O", 0.5019, 0.6452, 0.2596], ["O", 0.2898, 0.2131, 0.1266], ["O", 0.3484, 0.7187, 0.0249], ["O", 0.8603, 0.9444, 0.1274], ["Hf", 0.5094, 0.311, 0.3988], ["O", 0.7444, 0.8107, 0.9248], ["La", 0.4708, 0.1114, 0.158], ["O", 0.629, 0.8761, 0.2352], ["O", 0.4821, 0.3659, 0.2336], ["La", 0.2253, 0.1205, 0.9336], ["O", 0.9072, 0.6317, 0.1366], ["O", 0.0651, 0.5384, 0.8983], ["La", 0.4015, 0.8271, 0.8704], ["O", 0.8654, 0.3547, 0.1783]]}, "structure_after_r2scan": {"lattice_angstrom": [[11.267, 0.294, -0.139], [0.294, 11.64, -0.005], [-0.139, -0.005, 11.633]], "sites_fractional": [["O", 0.1177, 0.2222, 0.7633], ["Hf", 0.1465, 0.3959, 0.8262], ["O", 0.1714, 0.8015, 0.8711], ["O", 0.212, 0.457, 0.1121], ["La", 0.4267, 0.9572, 0.6111], ["La", 0.685, 0.1156, 0.5537], ["O", 0.3282, 0.7779, 0.6625], ["O", 0.5676, 0.1362, 0.3714], ["La", 0.794, 0.7728, 0.098], ["La", 0.4174, 0.35, 0.0246], ["La", 0.4281, 0.2846, 0.7069], ["La", 0.0582, 0.9527, 0.1918], ["N", 0.7086, 0.3737, 0.3584], ["O", 0.82, 0.0755, 0.4015], ["La", 0.3135, 0.5208, 0.2823], ["La", 0.9194, 0.4789, 0.0152], ["O", 0.4557, 0.1544, 0.9759], ["Hf", 0.1288, 0.3115, 0.1567], ["N", 0.274, 0.0106, 0.7478], ["O", 0.533, 0.3873, 0.8693], ["O", 0.2635, 0.4509, 0.7018], ["O", 0.9608, 0.4562, 0.4554], ["Hf", 0.1727, 0.8644, 0.7166], ["O", 0.428, 0.834, 0.4323], ["O", 0.0405, 0.064, 0.0065], ["La", 0.9182, 0.8855, 0.5383], ["Hf", 0.7149, 0.0421, 0.2635], ["O", 0.2207, 0.7097, 0.2443], ["O", 0.0908, 0.7604, 0.5957], ["La", 0.2327, 0.1363, 0.3709], ["O", 0.2964, 0.3065, 0.8796], ["La", 0.6499, 0.5165, 0.2076], ["La", 0.6281, 0.7667, 0.4154], ["O", 0.991, 0.8242, 0.0501], ["La", 0.9137, 0.2705, 0.3741], ["O", 0.297, 0.2062, 0.5647], ["N", 0.5196, 0.3835, 0.5383], ["La", 0.8631, 0.1789, 0.0531], ["O", 0.5372, 0.6261, 0.8031], ["O", 0.6646, 0.1495, 0.1382], ["O", 0.6909, 0.9088, 0.5618], ["O", 0.0635, 0.157, 0.2482], ["La", 0.1546, 0.3933, 0.53], ["La", 0.8986, 0.2543, 0.7616], ["O", 0.8473, 0.685, 0.5197], ["O", 0.5333, 0.8842, 0.7736], ["N", 0.0257, 0.9912, 0.6875], ["O", 0.776, 0.5476, 0.7445], ["O", 0.0679, 0.2034, 0.5013], ["La", 0.9539, 0.6317, 0.3471], ["O", 0.0691, 0.3138, 0.9741], ["La", 0.4151, 0.5817, 0.6167], ["La", 0.2235, 0.7889, 0.4377], ["O", 0.8057, 0.1049, 0.8734], ["O", 0.1897, 0.3485, 0.3233], ["O", 0.7566, 0.6664, 0.2808], ["O", 0.0119, 0.8319, 0.3611], ["O", 0.5484, 0.1152, 0.6988], ["O", 0.2558, 0.5715, 0.4684], ["Hf", 0.1509, 0.1052, 0.6357], ["La", 0.6036, 0.0306, 0.8892], ["O", 0.2791, 0.9746, 0.2384], ["O", 0.7956, 0.3587, 0.9071], ["La", 0.7351, 0.4734, 0.5443], ["La", 0.935, 0.9291, 0.8798], ["Hf", 0.6622, 0.4997, 0.8702], ["La", 0.1447, 0.6714, 0.0416], ["N", 0.7121, 0.5749, 0.0188], ["La", 0.4067, 0.7975, 0.1963], ["O", 0.5973, 0.6395, 0.5628], ["O", 0.2143, 0.9843, 0.5087], ["O", 0.7984, 0.2708, 0.5944], ["La", 0.9775, 0.6182, 0.6895], ["O", 0.453, 0.9167, 0.0295], ["O", 0.017, 0.4143, 0.7014], ["La", 0.6899, 0.7542, 0.7252], ["O", 0.8905, 0.7886, 0.7407], ["O", 0.4986, 0.6319, 0.2815], ["O", 0.2749, 0.2085, 0.1248], ["O", 0.3545, 0.6783, 0.0436], ["O", 0.8497, 0.9945, 0.1647], ["Hf", 0.5513, 0.3131, 0.3798], ["O", 0.7398, 0.8648, 0.9268], ["La", 0.4464, 0.0745, 0.1507], ["O", 0.6204, 0.9054, 0.2426], ["O", 0.4745, 0.3813, 0.2354], ["La", 0.2194, 0.1216, 0.9245], ["O", 0.9596, 0.6203, 0.1454], ["O", 0.0742, 0.5482, 0.8866], ["La", 0.406, 0.7757, 0.8821], ["O", 0.9416, 0.3464, 0.1718]]}, "run_times": ["r²SCAN and HSE06 on the channel's crystal in our DFT code (8 atoms): 8 s on 16 vCPUs (Intel Xeon).", "melt, quench and vibrations of the glass with PET-MAD, 6 runs (91 atoms): 1,690 to 2,629 s each on 4 vCPUs (AMD EPYC).", "r²SCAN relaxation of the glass in our DFT code, 6 runs (91 atoms): 607 to 926 s each on 16 vCPUs (AMD EPYC, Intel Xeon).", "levels of the glass in our DFT code, once with HSE06 and twice with dielectric-dependent PBE0, 6 runs (91 atoms): 350 to 591 s each on 16 vCPUs (AMD EPYC, Intel Xeon).", "melt and quench of the insulator on the channel with PET-MAD, 10 runs (268 atoms): 697 to 2,381 s each on 16 vCPUs (AMD EPYC, Intel Xeon).", "r²SCAN relaxation of the stack in our DFT code, 10 runs (364 atoms): 300 to 1,022 s each on 16 vCPUs (AMD EPYC)."]}